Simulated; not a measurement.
{"material": "amorphous Ta₀.₉Si₀.₁O₂.₄₅ on GaN", "family": "amorphous insulators on GaN and silicon carbide", "design": {"channel": "GaN", "host": "Ta", "guest": "Si", "share": 0.1, "nitrogen": 0}, "what": "one periodic stack of amorphous Ta₀.₉Si₀.₁O₂.₄₅ and GaN(0001), with two interfaces", "formula": "Ga120Ta28H18N120O85Si3", "method": "Quenched from the melt with the learned potential PET-MAD, and partly relaxed in r²SCAN with the channel's inner planes held. The barriers use this stack's line-up, HSE06 edges for the channel, and dielectric-dependent PBE0 edges for the vibrating glass. The channel is two mirrored halves, whose backs are capped with hydrogen and face each other across a gap.", "check_against_measurements": {"summary": "Barriers for holes were compared with 18 photoemission values from three groups, mostly of simple oxides on GaN. A change of insulator within one group's values was 0.63 eV off, against 1.03 eV for predicting no change, but among the metal oxides alone it was hardly better than predicting no change. Barriers for electrons failed the same check (1.6 eV off, no better than no change), and oxynitrides, the interface's own dipole and the other properties are unchecked.", "properties": {"barrier for holes": {"bar": "missed, with an error in a change of 0.63 eV, where 0.5 was allowed and predicting no change gives 1.03", "least_change_taken_as_resolved": "0.65 eV"}}, "failed": {"barrier for electrons": "an error in a change of 1.63 eV, against a bar of 0.50 and 1.60 for predicting no change"}}, "known_limit": "Against 12 measured cases on GaN and SiC, ten of this method's conduction edges were within about 0.8 eV, as often high as low. MgO's was about 3 eV too low, and that of an oxide of Al and Ti 1.5 eV too high. So a change in the barrier for electrons between insulators was no better than predicting none.", "caveats": ["By our own rule, a cell is partly crystallised if its cations' strongest Bragg peak is over half a perfect crystal's. Glassy ones have 0.15 to 0.4 of it, and some lie between.", "The hybrid's gaps of these glasses can miss those of real films by about 2 eV either way. Silica's is 9.9 eV against a measured 8.9 (Afanas'ev and Stesmans, 2000), and MgO's barriers on GaN are 2.3 eV for holes and 0.1 for electrons, against a measured 1.2 and 2.8 (Supardan and colleagues, 2019)."], "against_photoemission": "This very pair wasn't compared. In the check's Ta₂O₅ on GaN, the insulator's conduction edge over the channel's valence edge is 0.78 eV above one group's measured value, and the barrier for holes is 0.44 eV above one group's measured value. This design may miss by another amount.", "quench_ps": 13.8, "partly_crystallised": false, "strongest_bragg_peak_of_the_cations": 0.181, "barriers_ev": {"electrons": 1.324, "holes": 1.311}, "r2scan_gap_at_one_k_point_ev": 2.401, "largest_force_left_ev_angstrom": 0.088, "structure_from_learned_potential": {"lattice_angstrom": [[9.567, 5.524, 0.0], [-9.567, 5.524, 0.0], [0.0, 0.0, 46.256]], "sites_fractional": [["Ga", 0.9973, 0.5042, 0.6079], ["Ga", 0.1605, 0.8346, 0.606], ["Ga", 0.9979, 0.0018, 0.6055], ["Ga", 0.1617, 0.3351, 0.6045], ["Ga", 0.3254, 0.6715, 0.6074], ["Ga", 0.3284, 0.1643, 0.6085], ["Ga", 0.4899, 0.4972, 0.6042], ["Ga", 0.6616, 0.834, 0.606], ["Ga", 0.4972, 0.998, 0.6068], ["Ga", 0.6579, 0.3297, 0.6064], ["Ga", 0.8204, 0.6578, 0.6092], ["Ga", 0.8282, 0.1663, 0.606], ["N", 0.16, 0.6692, 0.5917], ["N", 0.3299, 0.9988, 0.5932], ["N", 0.1666, 0.1684, 0.5923], ["N", 0.3265, 0.5048, 0.5927], ["N", 0.4946, 0.8322, 0.5924], ["N", 0.4918, 0.3297, 0.5921], ["N", 0.6604, 0.6659, 0.5931], ["N", 0.831, 0.0004, 0.5924], ["N", 0.6627, 0.1661, 0.5926], ["N", 0.8267, 0.4967, 0.5937], ["N", 0.9888, 0.8282, 0.5942], ["N", 0.993, 0.3358, 0.5926], ["Ga", 0.1659, 0.6667, 0.5504], ["Ga", 0.333, 0.9999, 0.5509], ["Ga", 0.1677, 0.1669, 0.5504], ["Ga", 0.3325, 0.5014, 0.5503], ["Ga", 0.4989, 0.8331, 0.5506], ["Ga", 0.4986, 0.3318, 0.5504], ["Ga", 0.6668, 0.6671, 0.5508], ["Ga", 0.8331, 0.0002, 0.5503], ["Ga", 0.6662, 0.1667, 0.5505], ["Ga", 0.8329, 0.4997, 0.5513], ["Ga", 0.998, 0.8319, 0.5511], ["Ga", 0.9985, 0.3341, 0.5505], ["N", 0.0, 0.5, 0.5366], ["N", 0.1667, 0.8333, 0.5366], ["N", 0.0, 0.0, 0.5366], ["N", 0.1667, 0.3333, 0.5366], ["N", 0.3333, 0.6667, 0.5366], ["N", 0.3333, 0.1667, 0.5366], ["N", 0.5, 0.5, 0.5366], ["N", 0.6667, 0.8333, 0.5366], ["N", 0.5, 0.0, 0.5366], ["N", 0.6667, 0.3333, 0.5366], ["N", 0.8333, 0.6667, 0.5366], ["N", 0.8333, 0.1667, 0.5366], ["Ga", 0.0, 0.5, 0.4943], ["Ga", 0.1667, 0.8333, 0.4943], ["Ga", 0.0, 0.0, 0.4943], ["Ga", 0.1667, 0.3333, 0.4943], ["Ga", 0.3333, 0.6667, 0.4943], ["Ga", 0.3333, 0.1667, 0.4943], ["Ga", 0.5, 0.5, 0.4943], ["Ga", 0.6667, 0.8333, 0.4943], ["Ga", 0.5, 0.0, 0.4943], ["Ga", 0.6667, 0.3333, 0.4943], ["Ga", 0.8333, 0.6667, 0.4943], ["Ga", 0.8333, 0.1667, 0.4943], ["N", 0.1667, 0.6667, 0.4804], ["N", 0.3333, 1.0, 0.4804], ["N", 0.1667, 0.1667, 0.4804], ["N", 0.3333, 0.5, 0.4804], ["N", 0.5, 0.8333, 0.4804], ["N", 0.5, 0.3333, 0.4804], ["N", 0.6667, 0.6667, 0.4804], ["N", 0.8333, 1.0, 0.4804], ["N", 0.6667, 0.1667, 0.4804], ["N", 0.8333, 0.5, 0.4804], ["N", 0.0, 0.8333, 0.4804], ["N", 1.0, 0.3333, 0.4804], ["Ga", 0.1667, 0.6667, 0.4381], ["Ga", 0.3333, 1.0, 0.4381], ["Ga", 0.1667, 0.1667, 0.4381], ["Ga", 0.3333, 0.5, 0.4381], ["Ga", 0.5, 0.8333, 0.4381], ["Ga", 0.5, 0.3333, 0.4381], ["Ga", 0.6667, 0.6667, 0.4381], ["Ga", 0.8333, 1.0, 0.4381], ["Ga", 0.6667, 0.1667, 0.4381], ["Ga", 0.8333, 0.5, 0.4381], ["Ga", 0.0, 0.8333, 0.4381], ["Ga", 1.0, 0.3333, 0.4381], ["N", 0.0, 0.5, 0.4243], ["N", 0.1667, 0.8333, 0.4243], ["N", 0.0, 0.0, 0.4243], ["N", 0.1667, 0.3333, 0.4243], ["N", 0.3333, 0.6667, 0.4243], ["N", 0.3333, 0.1667, 0.4243], ["N", 0.5, 0.5, 0.4243], ["N", 0.6667, 0.8333, 0.4243], ["N", 0.5, 0.0, 0.4243], ["N", 0.6667, 0.3333, 0.4243], ["N", 0.8333, 0.6667, 0.4243], ["N", 0.8333, 0.1667, 0.4243], ["Ga", 0.0, 0.5, 0.382], ["Ga", 0.1667, 0.8333, 0.382], ["Ga", 0.0, 0.0, 0.382], ["Ga", 0.1667, 0.3333, 0.382], ["Ga", 0.3333, 0.6667, 0.382], ["Ga", 0.3333, 0.1667, 0.382], ["Ga", 0.5, 0.5, 0.382], ["Ga", 0.6667, 0.8333, 0.382], ["Ga", 0.5, 0.0, 0.382], ["Ga", 0.6667, 0.3333, 0.382], ["Ga", 0.8333, 0.6667, 0.382], ["Ga", 0.8333, 0.1667, 0.382], ["N", 0.1667, 0.6667, 0.3681], ["N", 0.3333, 1.0, 0.3681], ["N", 0.1667, 0.1667, 0.3681], ["N", 0.3333, 0.5, 0.3681], ["N", 0.5, 0.8333, 0.3681], ["N", 0.5, 0.3333, 0.3681], ["N", 0.6667, 0.6667, 0.3681], ["N", 0.8333, 1.0, 0.3681], ["N", 0.6667, 0.1667, 0.3681], ["N", 0.8333, 0.5, 0.3681], ["N", 0.0, 0.8333, 0.3681], ["N", 1.0, 0.3333, 0.3681], ["H", 0.3333, 1.0, 0.3461], ["H", 0.1667, 0.1667, 0.3461], ["H", 0.3333, 0.5, 0.3461], ["H", 0.5, 0.8333, 0.3461], ["H", 0.6667, 0.6667, 0.3461], ["H", 0.6667, 0.1667, 0.3461], ["H", 0.8333, 0.5, 0.3461], ["H", 0.0, 0.8333, 0.3461], ["H", 1.0, 0.3333, 0.3461], ["Ga", 0.0012, 0.5081, 0.9996], ["Ga", 0.1696, 0.8327, 0.9999], ["Ga", 0.0031, 0.0091, 0.0011], ["Ga", 0.1678, 0.3396, 0.0038], ["Ga", 0.337, 0.6695, 0.0005], ["Ga", 0.3337, 0.1636, 0.9979], ["Ga", 0.4988, 0.5002, 0.0024], ["Ga", 0.6696, 0.8389, 0.0012], ["Ga", 0.5016, 0.0004, 0.0004], ["Ga", 0.665, 0.3372, 0.9993], ["Ga", 0.8253, 0.6659, 0.9994], ["Ga", 0.8384, 0.1719, 0.9995], ["N", 0.1703, 0.6687, 0.0143], ["N", 0.3338, 0.0003, 0.014], ["N", 0.1728, 0.1718, 0.0138], ["N", 0.3352, 0.5037, 0.0157], ["N", 0.502, 0.8362, 0.0142], ["N", 0.4961, 0.3297, 0.0138], ["N", 0.6638, 0.6689, 0.0151], ["N", 0.8362, 0.0069, 0.0153], ["N", 0.6688, 0.1709, 0.0121], ["N", 0.8313, 0.5031, 0.0135], ["N", 0.9991, 0.8341, 0.0117], ["N", 0.0002, 0.3415, 0.0144], ["Ga", 0.1671, 0.6667, 0.0562], ["Ga", 0.3334, 0.0002, 0.0559], ["Ga", 0.1684, 0.167, 0.0562], ["Ga", 0.3341, 0.5011, 0.0571], ["Ga", 0.5002, 0.8334, 0.0562], ["Ga", 0.4991, 0.3318, 0.056], ["Ga", 0.6667, 0.6671, 0.0567], ["Ga", 0.8337, 0.0012, 0.0566], ["Ga", 0.6673, 0.1674, 0.0554], ["Ga", 0.8331, 0.5004, 0.0558], ["Ga", 0.9999, 0.8332, 0.0553], ["Ga", 0.9992, 0.3345, 0.0564], ["N", 0.0, 0.5, 0.07], ["N", 0.1667, 0.8333, 0.07], ["N", 0.0, 0.0, 0.07], ["N", 0.1667, 0.3333, 0.07], ["N", 0.3333, 0.6667, 0.07], ["N", 0.3333, 0.1667, 0.07], ["N", 0.5, 0.5, 0.07], ["N", 0.6667, 0.8333, 0.07], ["N", 0.5, 0.0, 0.07], ["N", 0.6667, 0.3333, 0.07], ["N", 0.8333, 0.6667, 0.07], ["N", 0.8333, 0.1667, 0.07], ["Ga", 0.0, 0.5, 0.1123], ["Ga", 0.1667, 0.8333, 0.1123], ["Ga", 0.0, 0.0, 0.1123], ["Ga", 0.1667, 0.3333, 0.1123], ["Ga", 0.3333, 0.6667, 0.1123], ["Ga", 0.3333, 0.1667, 0.1123], ["Ga", 0.5, 0.5, 0.1123], ["Ga", 0.6667, 0.8333, 0.1123], ["Ga", 0.5, 0.0, 0.1123], ["Ga", 0.6667, 0.3333, 0.1123], ["Ga", 0.8333, 0.6667, 0.1123], ["Ga", 0.8333, 0.1667, 0.1123], ["N", 0.1667, 0.6667, 0.1261], ["N", 0.3333, 1.0, 0.1261], ["N", 0.1667, 0.1667, 0.1261], ["N", 0.3333, 0.5, 0.1261], ["N", 0.5, 0.8333, 0.1261], ["N", 0.5, 0.3333, 0.1261], ["N", 0.6667, 0.6667, 0.1261], ["N", 0.8333, 1.0, 0.1261], ["N", 0.6667, 0.1667, 0.1261], ["N", 0.8333, 0.5, 0.1261], ["N", 0.0, 0.8333, 0.1261], ["N", 1.0, 0.3333, 0.1261], ["Ga", 0.1667, 0.6667, 0.1684], ["Ga", 0.3333, 1.0, 0.1684], ["Ga", 0.1667, 0.1667, 0.1684], ["Ga", 0.3333, 0.5, 0.1684], ["Ga", 0.5, 0.8333, 0.1684], ["Ga", 0.5, 0.3333, 0.1684], ["Ga", 0.6667, 0.6667, 0.1684], ["Ga", 0.8333, 1.0, 0.1684], ["Ga", 0.6667, 0.1667, 0.1684], ["Ga", 0.8333, 0.5, 0.1684], ["Ga", 0.0, 0.8333, 0.1684], ["Ga", 1.0, 0.3333, 0.1684], ["N", 0.0, 0.5, 0.1823], ["N", 0.1667, 0.8333, 0.1823], ["N", 0.0, 0.0, 0.1823], ["N", 0.1667, 0.3333, 0.1823], ["N", 0.3333, 0.6667, 0.1823], ["N", 0.3333, 0.1667, 0.1823], ["N", 0.5, 0.5, 0.1823], ["N", 0.6667, 0.8333, 0.1823], ["N", 0.5, 0.0, 0.1823], ["N", 0.6667, 0.3333, 0.1823], ["N", 0.8333, 0.6667, 0.1823], ["N", 0.8333, 0.1667, 0.1823], ["Ga", 0.0, 0.5, 0.2246], ["Ga", 0.1667, 0.8333, 0.2246], ["Ga", 0.0, 0.0, 0.2246], ["Ga", 0.1667, 0.3333, 0.2246], ["Ga", 0.3333, 0.6667, 0.2246], ["Ga", 0.3333, 0.1667, 0.2246], ["Ga", 0.5, 0.5, 0.2246], ["Ga", 0.6667, 0.8333, 0.2246], ["Ga", 0.5, 0.0, 0.2246], ["Ga", 0.6667, 0.3333, 0.2246], ["Ga", 0.8333, 0.6667, 0.2246], ["Ga", 0.8333, 0.1667, 0.2246], ["N", 0.1667, 0.6667, 0.2384], ["N", 0.3333, 1.0, 0.2384], ["N", 0.1667, 0.1667, 0.2384], ["N", 0.3333, 0.5, 0.2384], ["N", 0.5, 0.8333, 0.2384], ["N", 0.5, 0.3333, 0.2384], ["N", 0.6667, 0.6667, 0.2384], ["N", 0.8333, 1.0, 0.2384], ["N", 0.6667, 0.1667, 0.2384], ["N", 0.8333, 0.5, 0.2384], ["N", 0.0, 0.8333, 0.2384], ["N", 1.0, 0.3333, 0.2384], ["H", 0.3333, 1.0, 0.2605], ["H", 0.1667, 0.1667, 0.2605], ["H", 0.3333, 0.5, 0.2605], ["H", 0.5, 0.8333, 0.2605], ["H", 0.6667, 0.6667, 0.2605], ["H", 0.6667, 0.1667, 0.2605], ["H", 0.8333, 0.5, 0.2605], ["H", 0.0, 0.8333, 0.2605], ["H", 1.0, 0.3333, 0.2605], ["O", 0.3004, 0.7029, 0.6454], ["O", 0.79, 0.8114, 0.8503], ["O", 0.5496, 0.258, 0.7724], ["O", 0.1447, 0.8287, 0.6477], ["O", 0.2768, 0.994, 0.8571], ["O", 0.3889, 0.695, 0.8008], ["O", 0.6131, 0.3112, 0.6456], ["Ta", 0.8499, 0.8654, 0.9409], ["O", 0.1689, 0.7108, 0.694], ["Ta", 0.6506, 0.9677, 0.6744], ["O", 0.6205, 0.1132, 0.6941], ["O", 0.2033, 0.8236, 0.9603], ["Ta", 0.8083, 0.4512, 0.8844], ["O", 0.7618, 0.7982, 0.9057], ["O", 0.3154, 0.2541, 0.8573], ["O", 0.3405, 0.7528, 0.7447], ["O", 0.1171, 0.7465, 0.7577], ["Ta", 0.0496, 0.6891, 0.9311], ["O", 0.9452, 0.8607, 0.6843], ["Ta", 0.3217, 0.3954, 0.8796], ["O", 0.3195, 0.1191, 0.6481], ["O", 0.2641, 0.4156, 0.8033], ["O", 0.5271, 0.3144, 0.6938], ["Si", 0.1118, 0.3836, 0.7919], ["O", 0.1089, 0.3483, 0.758], ["Ta", 0.0239, 0.2183, 0.9362], ["O", 0.9237, 0.0451, 0.915], ["O", 0.0037, 0.0397, 0.962], ["O", 0.3264, 0.999, 0.6925], ["O", 0.7708, 0.6677, 0.9603], ["Ta", 0.3585, 0.1607, 0.7669], ["O", 0.8369, 0.5795, 0.9177], ["O", 0.1527, 0.1562, 0.6896], ["O", 0.8226, 0.6314, 0.8005], ["O", 0.2514, 0.5333, 0.9063], ["O", 0.4234, 0.8676, 0.8615], ["O", 0.1877, 0.6055, 0.8611], ["O", 0.0098, 0.0966, 0.7369], ["O", 0.1744, 0.3603, 0.9635], ["O", 0.5311, 0.4407, 0.809], ["Ta", 0.1458, 0.9855, 0.6757], ["Ta", 0.4721, 0.6506, 0.7196], ["O", 0.529, 0.021, 0.6463], ["O", 0.3549, 0.647, 0.9613], ["O", 0.9733, 0.27, 0.808], ["O", 0.4792, 0.5089, 0.9111], ["O", 0.9451, 0.4058, 0.86], ["Si", 0.0947, 0.4628, 0.8834], ["O", 0.87, 0.1132, 0.8534], ["O", 0.8858, 0.2076, 0.961], ["O", 0.0405, 0.0272, 0.8685], ["O", 0.1152, 0.9275, 0.7187], ["O", 0.3016, 0.4863, 0.7132], ["Ta", 0.9993, 0.1785, 0.666], ["Ta", 0.6769, 0.4293, 0.7922], ["O", 0.3469, 0.0007, 0.7527], ["O", 0.5017, 0.6038, 0.7567], ["Ta", 0.716, 0.6988, 0.7659], ["Ta", 0.1827, 0.0681, 0.8411], ["O", 0.0039, 0.8302, 0.9335], ["Ta", 0.2335, 0.8367, 0.7265], ["O", 0.7086, 0.8678, 0.9628], ["O", 0.6425, 0.7185, 0.8013], ["O", 0.638, 0.0878, 0.8333], ["O", 0.711, 0.2509, 0.873], ["O", 0.4587, 0.4574, 0.6435], ["O", 0.6753, 0.9756, 0.8894], ["Ta", 0.3341, 0.4972, 0.9393], ["O", 0.8303, 0.1461, 0.6465], ["O", 0.1067, 0.5294, 0.7916], ["O", 0.0214, 0.5513, 0.6466], ["O", 0.8268, 0.0127, 0.6925], ["O", 0.779, 0.5412, 0.8549], ["O", 0.6528, 0.8542, 0.6449], ["O", 0.03, 0.7439, 0.8612], ["O", 0.6514, 0.3724, 0.9605], ["O", 0.7747, 0.3527, 0.8099], ["O", 0.7062, 0.801, 0.7317], ["Ta", 0.5709, 0.0427, 0.8732], ["O", 0.4901, 0.9844, 0.9603], ["O", 0.4377, 0.5534, 0.8519], ["O", 0.1542, 0.3679, 0.8653], ["O", 0.0162, 0.5469, 0.9009], ["O", 0.2296, 0.296, 0.9166], ["Ta", 0.1581, 0.2891, 0.7248], ["O", 0.1258, 0.3209, 0.6432], ["Ta", 0.24, 0.7136, 0.7845], ["Ta", 0.4508, 0.5695, 0.8123], ["O", 0.0343, 0.9082, 0.8188], ["O", 0.0032, 0.3249, 0.9084], ["O", 0.5718, 0.5897, 0.696], ["O", 0.4665, 0.0672, 0.9042], ["O", 0.6955, 0.5224, 0.7557], ["Ta", 0.4964, 0.15, 0.6736], ["O", 0.624, 0.3821, 0.9024], ["O", 0.3315, 0.1181, 0.9579], ["O", 0.4834, 0.483, 0.9624], ["O", 0.5177, 0.8202, 0.6975], ["O", 0.2266, 0.8023, 0.8173], ["Ta", 0.3547, 0.9848, 0.9378], ["O", 0.7569, 0.5996, 0.6472], ["O", 0.0036, 0.5644, 0.9618], ["O", 0.2242, 0.8158, 0.907], ["O", 0.029, 0.2957, 0.6984], ["O", 0.9065, 0.8245, 0.7573], ["Si", 0.1584, 0.6879, 0.6589], ["Ta", 0.8276, 0.2439, 0.8355], ["Ta", 0.9126, 0.9182, 0.7214], ["O", 0.2666, 0.135, 0.8017], ["Ta", 0.6413, 0.4942, 0.935], ["O", 0.304, 0.2528, 0.7412], ["Ta", 0.8968, 0.7394, 0.8352], ["Ta", 0.5964, 0.4763, 0.6677], ["O", 0.0325, 0.035, 0.6449], ["Ta", 0.8434, 0.9627, 0.877], ["Ta", 0.2262, 0.7856, 0.8612]]}, "structure_after_r2scan": {"lattice_angstrom": [[9.567, 5.524, 0.0], [-9.567, 5.524, 0.0], [0.0, 0.0, 46.256]], "sites_fractional": [["Ga", 0.9989, 0.5021, 0.6076], ["Ga", 0.1625, 0.8322, 0.6058], ["Ga", 0.9999, 0.9996, 0.6056], ["Ga", 0.1635, 0.333, 0.6045], ["Ga", 0.328, 0.6691, 0.607], ["Ga", 0.3307, 0.1622, 0.6083], ["Ga", 0.4919, 0.4949, 0.6046], ["Ga", 0.6636, 0.8318, 0.6055], ["Ga", 0.4994, 0.9961, 0.6064], ["Ga", 0.6607, 0.3284, 0.6062], ["Ga", 0.8218, 0.6561, 0.6092], ["Ga", 0.8306, 0.1643, 0.6061], ["N", 0.1622, 0.6672, 0.5916], ["N", 0.3317, 0.9969, 0.5931], ["N", 0.1685, 0.1665, 0.5923], ["N", 0.3287, 0.5024, 0.5927], ["N", 0.4965, 0.8305, 0.5922], ["N", 0.4938, 0.3279, 0.5922], ["N", 0.6617, 0.6632, 0.593], ["N", 0.8332, 0.9989, 0.5923], ["N", 0.6651, 0.1646, 0.5925], ["N", 0.8289, 0.4958, 0.5936], ["N", 0.9909, 0.8265, 0.5943], ["N", 0.9949, 0.3339, 0.5927], ["Ga", 0.1662, 0.6666, 0.5502], ["Ga", 0.3335, 0.9999, 0.5508], ["Ga", 0.168, 0.1668, 0.5504], ["Ga", 0.3328, 0.5011, 0.5504], ["Ga", 0.4991, 0.8329, 0.5504], ["Ga", 0.4988, 0.3318, 0.5504], ["Ga", 0.6668, 0.6665, 0.5507], ["Ga", 0.8335, 0.0001, 0.5503], ["Ga", 0.6667, 0.1666, 0.5505], ["Ga", 0.8332, 0.4997, 0.5512], ["Ga", 0.9981, 0.8316, 0.5511], ["Ga", 0.9988, 0.3339, 0.5506], ["N", 0.0, 0.5, 0.5366], ["N", 0.1667, 0.8333, 0.5366], ["N", 0.0, 0.0, 0.5366], ["N", 0.1667, 0.3333, 0.5366], ["N", 0.3333, 0.6667, 0.5366], ["N", 0.3333, 0.1667, 0.5366], ["N", 0.5, 0.5, 0.5366], ["N", 0.6667, 0.8333, 0.5366], ["N", 0.5, 0.0, 0.5366], ["N", 0.6667, 0.3333, 0.5366], ["N", 0.8333, 0.6667, 0.5366], ["N", 0.8333, 0.1667, 0.5366], ["Ga", 0.0, 0.5, 0.4943], ["Ga", 0.1667, 0.8333, 0.4943], ["Ga", 0.0, 0.0, 0.4943], ["Ga", 0.1667, 0.3333, 0.4943], ["Ga", 0.3333, 0.6667, 0.4943], ["Ga", 0.3333, 0.1667, 0.4943], ["Ga", 0.5, 0.5, 0.4943], ["Ga", 0.6667, 0.8333, 0.4943], ["Ga", 0.5, 0.0, 0.4943], ["Ga", 0.6667, 0.3333, 0.4943], ["Ga", 0.8333, 0.6667, 0.4943], ["Ga", 0.8333, 0.1667, 0.4943], ["N", 0.1667, 0.6667, 0.4804], ["N", 0.3333, 1.0, 0.4804], ["N", 0.1667, 0.1667, 0.4804], ["N", 0.3333, 0.5, 0.4804], ["N", 0.5, 0.8333, 0.4804], ["N", 0.5, 0.3333, 0.4804], ["N", 0.6667, 0.6667, 0.4804], ["N", 0.8333, 1.0, 0.4804], ["N", 0.6667, 0.1667, 0.4804], ["N", 0.8333, 0.5, 0.4804], ["N", 0.0, 0.8333, 0.4804], ["N", 1.0, 0.3333, 0.4804], ["Ga", 0.1667, 0.6667, 0.4381], ["Ga", 0.3333, 1.0, 0.4381], ["Ga", 0.1667, 0.1667, 0.4381], ["Ga", 0.3333, 0.5, 0.4381], ["Ga", 0.5, 0.8333, 0.4381], ["Ga", 0.5, 0.3333, 0.4381], ["Ga", 0.6667, 0.6667, 0.4381], ["Ga", 0.8333, 1.0, 0.4381], ["Ga", 0.6667, 0.1667, 0.4381], ["Ga", 0.8333, 0.5, 0.4381], ["Ga", 0.0, 0.8333, 0.4381], ["Ga", 1.0, 0.3333, 0.4381], ["N", 0.0, 0.5, 0.4243], ["N", 0.1667, 0.8333, 0.4243], ["N", 0.0, 0.0, 0.4243], ["N", 0.1667, 0.3333, 0.4243], ["N", 0.3333, 0.6667, 0.4243], ["N", 0.3333, 0.1667, 0.4243], ["N", 0.5, 0.5, 0.4243], ["N", 0.6667, 0.8333, 0.4243], ["N", 0.5, 0.0, 0.4243], ["N", 0.6667, 0.3333, 0.4243], ["N", 0.8333, 0.6667, 0.4243], ["N", 0.8333, 0.1667, 0.4243], ["Ga", 0.0, 0.5, 0.382], ["Ga", 0.1667, 0.8333, 0.382], ["Ga", 0.0, 0.0, 0.382], ["Ga", 0.1667, 0.3333, 0.382], ["Ga", 0.3333, 0.6667, 0.382], ["Ga", 0.3333, 0.1667, 0.382], ["Ga", 0.5, 0.5, 0.382], ["Ga", 0.6667, 0.8333, 0.382], ["Ga", 0.5, 0.0, 0.382], ["Ga", 0.6667, 0.3333, 0.382], ["Ga", 0.8333, 0.6667, 0.382], ["Ga", 0.8333, 0.1667, 0.382], ["N", 0.1667, 0.6667, 0.3681], ["N", 0.3333, 1.0, 0.3681], ["N", 0.1667, 0.1667, 0.3681], ["N", 0.3333, 0.5, 0.3681], ["N", 0.5, 0.8333, 0.3681], ["N", 0.5, 0.3333, 0.3681], ["N", 0.6667, 0.6667, 0.3681], ["N", 0.8333, 1.0, 0.3681], ["N", 0.6667, 0.1667, 0.3681], ["N", 0.8333, 0.5, 0.3681], ["N", 0.0, 0.8333, 0.3681], ["N", 1.0, 0.3333, 0.3681], ["H", 0.3333, 1.0, 0.3461], ["H", 0.1667, 0.1667, 0.3461], ["H", 0.3333, 0.5, 0.3461], ["H", 0.5, 0.8333, 0.3461], ["H", 0.6667, 0.6667, 0.3461], ["H", 0.6667, 0.1667, 0.3461], ["H", 0.8333, 0.5, 0.3461], ["H", 0.0, 0.8333, 0.3461], ["H", 1.0, 0.3333, 0.3461], ["Ga", 0.0038, 0.5082, 0.9994], ["Ga", 0.1725, 0.8323, 0.9998], ["Ga", 0.0049, 0.008, 0.001], ["Ga", 0.1704, 0.3389, 0.0035], ["Ga", 0.3387, 0.6675, 0.0], ["Ga", 0.336, 0.1628, 0.9978], ["Ga", 0.5017, 0.4996, 0.002], ["Ga", 0.6721, 0.838, 0.0007], ["Ga", 0.5038, 0.9997, 0.0004], ["Ga", 0.668, 0.337, 0.9994], ["Ga", 0.8284, 0.6657, 0.9995], ["Ga", 0.8418, 0.172, 0.9989], ["N", 0.1729, 0.6684, 0.0142], ["N", 0.3363, 0.9999, 0.014], ["N", 0.1747, 0.1709, 0.0138], ["N", 0.338, 0.5026, 0.0155], ["N", 0.504, 0.8347, 0.0138], ["N", 0.4989, 0.3294, 0.0136], ["N", 0.6664, 0.6682, 0.0149], ["N", 0.8382, 0.0066, 0.015], ["N", 0.6718, 0.1704, 0.012], ["N", 0.8342, 0.5029, 0.0136], ["N", 0.002, 0.8339, 0.0118], ["N", 0.0031, 0.3414, 0.0141], ["Ga", 0.1676, 0.6667, 0.0561], ["Ga", 0.3336, 0.0002, 0.0559], ["Ga", 0.1686, 0.167, 0.0561], ["Ga", 0.3344, 0.501, 0.0569], ["Ga", 0.5004, 0.8332, 0.056], ["Ga", 0.4992, 0.3319, 0.0559], ["Ga", 0.6667, 0.6672, 0.0565], ["Ga", 0.8338, 0.0012, 0.0564], ["Ga", 0.6678, 0.1674, 0.0553], ["Ga", 0.8334, 0.5005, 0.0558], ["Ga", 0.0001, 0.8329, 0.0553], ["Ga", 0.9996, 0.3346, 0.0562], ["N", 0.0, 0.5, 0.07], ["N", 0.1667, 0.8333, 0.07], ["N", 0.0, 0.0, 0.07], ["N", 0.1667, 0.3333, 0.07], ["N", 0.3333, 0.6667, 0.07], ["N", 0.3333, 0.1667, 0.07], ["N", 0.5, 0.5, 0.07], ["N", 0.6667, 0.8333, 0.07], ["N", 0.5, 0.0, 0.07], ["N", 0.6667, 0.3333, 0.07], ["N", 0.8333, 0.6667, 0.07], ["N", 0.8333, 0.1667, 0.07], ["Ga", 0.0, 0.5, 0.1123], ["Ga", 0.1667, 0.8333, 0.1123], ["Ga", 0.0, 0.0, 0.1123], ["Ga", 0.1667, 0.3333, 0.1123], ["Ga", 0.3333, 0.6667, 0.1123], ["Ga", 0.3333, 0.1667, 0.1123], ["Ga", 0.5, 0.5, 0.1123], ["Ga", 0.6667, 0.8333, 0.1123], ["Ga", 0.5, 0.0, 0.1123], ["Ga", 0.6667, 0.3333, 0.1123], ["Ga", 0.8333, 0.6667, 0.1123], ["Ga", 0.8333, 0.1667, 0.1123], ["N", 0.1667, 0.6667, 0.1261], ["N", 0.3333, 1.0, 0.1261], ["N", 0.1667, 0.1667, 0.1261], ["N", 0.3333, 0.5, 0.1261], ["N", 0.5, 0.8333, 0.1261], ["N", 0.5, 0.3333, 0.1261], ["N", 0.6667, 0.6667, 0.1261], ["N", 0.8333, 1.0, 0.1261], ["N", 0.6667, 0.1667, 0.1261], ["N", 0.8333, 0.5, 0.1261], ["N", 0.0, 0.8333, 0.1261], ["N", 1.0, 0.3333, 0.1261], ["Ga", 0.1667, 0.6667, 0.1684], ["Ga", 0.3333, 1.0, 0.1684], ["Ga", 0.1667, 0.1667, 0.1684], ["Ga", 0.3333, 0.5, 0.1684], ["Ga", 0.5, 0.8333, 0.1684], ["Ga", 0.5, 0.3333, 0.1684], ["Ga", 0.6667, 0.6667, 0.1684], ["Ga", 0.8333, 1.0, 0.1684], ["Ga", 0.6667, 0.1667, 0.1684], ["Ga", 0.8333, 0.5, 0.1684], ["Ga", 0.0, 0.8333, 0.1684], ["Ga", 1.0, 0.3333, 0.1684], ["N", 0.0, 0.5, 0.1823], ["N", 0.1667, 0.8333, 0.1823], ["N", 0.0, 0.0, 0.1823], ["N", 0.1667, 0.3333, 0.1823], ["N", 0.3333, 0.6667, 0.1823], ["N", 0.3333, 0.1667, 0.1823], ["N", 0.5, 0.5, 0.1823], ["N", 0.6667, 0.8333, 0.1823], ["N", 0.5, 0.0, 0.1823], ["N", 0.6667, 0.3333, 0.1823], ["N", 0.8333, 0.6667, 0.1823], ["N", 0.8333, 0.1667, 0.1823], ["Ga", 0.0, 0.5, 0.2246], ["Ga", 0.1667, 0.8333, 0.2246], ["Ga", 0.0, 0.0, 0.2246], ["Ga", 0.1667, 0.3333, 0.2246], ["Ga", 0.3333, 0.6667, 0.2246], ["Ga", 0.3333, 0.1667, 0.2246], ["Ga", 0.5, 0.5, 0.2246], ["Ga", 0.6667, 0.8333, 0.2246], ["Ga", 0.5, 0.0, 0.2246], ["Ga", 0.6667, 0.3333, 0.2246], ["Ga", 0.8333, 0.6667, 0.2246], ["Ga", 0.8333, 0.1667, 0.2246], ["N", 0.1667, 0.6667, 0.2384], ["N", 0.3333, 1.0, 0.2384], ["N", 0.1667, 0.1667, 0.2384], ["N", 0.3333, 0.5, 0.2384], ["N", 0.5, 0.8333, 0.2384], ["N", 0.5, 0.3333, 0.2384], ["N", 0.6667, 0.6667, 0.2384], ["N", 0.8333, 1.0, 0.2384], ["N", 0.6667, 0.1667, 0.2384], ["N", 0.8333, 0.5, 0.2384], ["N", 0.0, 0.8333, 0.2384], ["N", 1.0, 0.3333, 0.2384], ["H", 0.3333, 1.0, 0.2605], ["H", 0.1667, 0.1667, 0.2605], ["H", 0.3333, 0.5, 0.2605], ["H", 0.5, 0.8333, 0.2605], ["H", 0.6667, 0.6667, 0.2605], ["H", 0.6667, 0.1667, 0.2605], ["H", 0.8333, 0.5, 0.2605], ["H", 0.0, 0.8333, 0.2605], ["H", 1.0, 0.3333, 0.2605], ["O", 0.3035, 0.6951, 0.6454], ["O", 0.8041, 0.8091, 0.8501], ["O", 0.5624, 0.2541, 0.7708], ["O", 0.1509, 0.8246, 0.6474], ["O", 0.2877, 0.9934, 0.8569], ["O", 0.406, 0.6964, 0.7998], ["O", 0.6201, 0.3095, 0.6454], ["Ta", 0.8568, 0.8632, 0.9404], ["O", 0.1732, 0.7028, 0.6935], ["Ta", 0.6573, 0.9636, 0.6737], ["O", 0.631, 0.1126, 0.6933], ["O", 0.2088, 0.8241, 0.9603], ["Ta", 0.8207, 0.4514, 0.884], ["O", 0.7693, 0.7975, 0.9052], ["O", 0.3311, 0.2547, 0.8573], ["O", 0.3549, 0.7438, 0.743], ["O", 0.129, 0.7366, 0.7567], ["Ta", 0.0576, 0.6887, 0.9306], ["O", 0.9553, 0.8551, 0.6843], ["Ta", 0.3367, 0.3987, 0.8783], ["O", 0.3256, 0.116, 0.6479], ["O", 0.2794, 0.4154, 0.8032], ["O", 0.5307, 0.31, 0.6936], ["Si", 0.1259, 0.382, 0.7922], ["O", 0.1178, 0.3391, 0.7586], ["Ta", 0.033, 0.2158, 0.9359], ["O", 0.9348, 0.0429, 0.9142], ["O", 0.0094, 0.0357, 0.9618], ["O", 0.3367, 0.9936, 0.6916], ["O", 0.7803, 0.6669, 0.9602], ["Ta", 0.3709, 0.1524, 0.7661], ["O", 0.8459, 0.5794, 0.9171], ["O", 0.1605, 0.1515, 0.6896], ["O", 0.8362, 0.6277, 0.7995], ["O", 0.2633, 0.5337, 0.9055], ["O", 0.4349, 0.8651, 0.8618], ["O", 0.1969, 0.6047, 0.861], ["O", 0.0166, 0.0892, 0.7368], ["O", 0.1825, 0.3545, 0.9633], ["O", 0.5487, 0.4412, 0.8076], ["Ta", 0.1568, 0.9831, 0.6755], ["Ta", 0.476, 0.6487, 0.7211], ["O", 0.5343, 0.016, 0.6458], ["O", 0.3543, 0.6379, 0.9614], ["O", 0.9886, 0.2713, 0.809], ["O", 0.4882, 0.5069, 0.9103], ["O", 0.9561, 0.4039, 0.8599], ["Si", 0.1062, 0.4618, 0.8831], ["O", 0.8769, 0.1072, 0.8519], ["O", 0.8938, 0.2046, 0.9605], ["O", 0.053, 0.0302, 0.8675], ["O", 0.1294, 0.9238, 0.7182], ["O", 0.3099, 0.4798, 0.7148], ["Ta", 0.0054, 0.174, 0.6659], ["Ta", 0.6914, 0.4257, 0.7903], ["O", 0.3572, 0.9881, 0.7532], ["O", 0.5126, 0.5984, 0.7577], ["Ta", 0.729, 0.6947, 0.7654], ["Ta", 0.1962, 0.0696, 0.8403], ["O", 0.0117, 0.8296, 0.9324], ["Ta", 0.2423, 0.8306, 0.7255], ["O", 0.7143, 0.8636, 0.9624], ["O", 0.6614, 0.7212, 0.8011], ["O", 0.6453, 0.0877, 0.8334], ["O", 0.7236, 0.2495, 0.8732], ["O", 0.4625, 0.4552, 0.6439], ["O", 0.6873, 0.9761, 0.8891], ["Ta", 0.3415, 0.4925, 0.9385], ["O", 0.8365, 0.1425, 0.6465], ["O", 0.1252, 0.53, 0.7912], ["O", 0.0241, 0.5456, 0.6464], ["O", 0.8342, 0.0069, 0.6919], ["O", 0.7916, 0.5401, 0.8542], ["O", 0.6585, 0.8489, 0.6444], ["O", 0.0417, 0.7437, 0.8606], ["O", 0.6621, 0.3725, 0.9604], ["O", 0.7882, 0.3494, 0.8087], ["O", 0.7138, 0.7983, 0.732], ["Ta", 0.5812, 0.0422, 0.8734], ["O", 0.4947, 0.9838, 0.9604], ["O", 0.4522, 0.5529, 0.8505], ["O", 0.1671, 0.3683, 0.8647], ["O", 0.0254, 0.5444, 0.9008], ["O", 0.239, 0.2973, 0.9164], ["Ta", 0.166, 0.282, 0.7251], ["O", 0.1303, 0.3173, 0.6433], ["Ta", 0.2564, 0.7134, 0.784], ["Ta", 0.468, 0.5697, 0.8107], ["O", 0.0464, 0.909, 0.8183], ["O", 0.0138, 0.323, 0.908], ["O", 0.5744, 0.586, 0.6966], ["O", 0.4753, 0.0655, 0.9044], ["O", 0.7121, 0.5206, 0.7541], ["Ta", 0.5067, 0.1493, 0.6731], ["O", 0.6347, 0.3812, 0.9022], ["O", 0.3378, 0.1186, 0.958], ["O", 0.4928, 0.4834, 0.9619], ["O", 0.5286, 0.8173, 0.6971], ["O", 0.2394, 0.7987, 0.817], ["Ta", 0.3608, 0.9851, 0.9377], ["O", 0.7599, 0.5992, 0.6472], ["O", 0.0093, 0.5635, 0.9615], ["O", 0.2327, 0.8136, 0.9069], ["O", 0.0369, 0.2891, 0.6989], ["O", 0.9177, 0.8195, 0.756], ["Si", 0.1618, 0.6817, 0.6585], ["Ta", 0.8373, 0.2421, 0.8354], ["Ta", 0.9179, 0.9133, 0.7206], ["O", 0.2851, 0.1323, 0.8014], ["Ta", 0.6513, 0.4927, 0.9346], ["O", 0.3099, 0.2407, 0.741], ["Ta", 0.9099, 0.7379, 0.8341], ["Ta", 0.6007, 0.4755, 0.6681], ["O", 0.0377, 0.0308, 0.645], ["Ta", 0.8553, 0.9616, 0.8763], ["Ta", 0.2387, 0.7859, 0.8606]]}, "definitions": "The barrier for holes is the channel's valence edge less the insulator's, and that for electrons is the insulator's conduction edge less the channel's. By our own rule, the glass's valence edge passes over one filled level for every 20 anions, which in oxides usually puts it 0.2 to 0.7 eV under the highest, and with nitrogen can put it further. Its conduction edge passes over up to as many empty levels that are spread over fewer than ten atoms.", "run_times": ["r²SCAN and HSE06 on the channel's crystal (4 atoms): 11 s on 16 vCPUs (Intel Xeon).", "melt, quench and vibrations of the glass with PET-MAD, 6 runs (100 atoms): 1,555 to 1,980 s each on 4 vCPUs (AMD EPYC).", "r²SCAN relaxation of the glass in the DFT code, 6 runs (100 atoms): 198 to 371 s each on 16 vCPUs (AMD EPYC, Intel Xeon).", "levels of the glass in the DFT code, once with HSE06 and twice with dielectric-dependent PBE0, 6 runs (100 atoms): 230 to 503 s each on 16 vCPUs (AMD EPYC, Intel Xeon).", "melt and quench of the insulator on the channel with PET-MAD, 10 runs (284 atoms): 719 to 1,578 s each on 16 vCPUs (AMD EPYC, Intel Xeon).", "r²SCAN relaxation of the stack in the DFT code, 10 runs (374 atoms): 384 to 669 s each on 16 vCPUs (AMD EPYC, Intel Xeon)."]}